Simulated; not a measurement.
{"formula": "TlBe2PuF8", "space_group": "P-1", "property": "electric field gradients and quadrupole couplings", "method": {"name": "r²SCAN+U (U = 1 eV on Pu)", "program": "dft", "known_error": "In our tests on 74 crystals, none a known magnet or with a U, 83 quadrupole couplings lay typically 10% from the measured ones, but small ones can be far off, and in four salts with nearly degenerate d orbitals Fe's Mössbauer splittings were mostly 1.6 to 3 times too large."}, "notes": ["The gradients are for atoms at rest. Vzz is the tensor's principal value of largest size. A coupling is the size of eQVzz/h, for the isotope's tabulated quadrupole moment Q (Stone, IAEA, INDC(NDS)-0833, 2021). A site's number counts its element's sites in the structure's order.", "Spin–orbit coupling is left out, which can move the gradients at and beside Tl and Pu. In our tests it moved some heavy elements' by next to nothing, and Bi's in Bi₂Se₃ by over half.", "We haven't compared a gradient at Tl with measurement, so the known error doesn't cover it.", "The gradients are those of the magnetic state, whose order, uneven filling of the orbitals or slight distortion can give a site a gradient or an asymmetry that the structure's symmetry forbids. Where it makes a site's atoms differ, the largest is given. An NQR line leaves out the hyperfine field of that order, which would split it.", "The remaining notes are on the crystal's structure and ground state.", "With spin–orbit coupling a gap in r²SCAN+U is usually too narrow, so it needn't be nearer the real one than the gap without.", "r²SCAN+U can choose the wrong magnetic order, or give one to a crystal that really has none."], "caution": "The crystal's structure or ground state is in some doubt; see the notes after the results.", "values": {"sites": {"Tl": {"Vzz_1e21_V_per_m2": 5.89, "asymmetry": 0.57}, "Be": {"Vzz_1e21_V_per_m2": -0.38, "asymmetry": 0.31, "Vzz_axis": "towards a neighbouring F", "isotope": "9Be", "quadrupole_coupling_size_MHz": 0.491, "highest_NQR_line_MHz": 0.249}, "Pu": {"Vzz_1e21_V_per_m2": null}, "F1": {"Vzz_1e21_V_per_m2": 6.19, "asymmetry": 0.6}, "F2": {"Vzz_1e21_V_per_m2": 4.72, "asymmetry": 0.56}, "F3": {"Vzz_1e21_V_per_m2": 4.64, "asymmetry": 0.13}, "F4": {"Vzz_1e21_V_per_m2": 5.34, "asymmetry": 0.79}}}, "structure": {"cell": {"a": 4.397, "b": 4.908, "c": 9.216, "alpha": 96.07, "beta": 96.26, "gamma": 115.54}, "sites": [["Tl", "1a", 0, 0, 0], ["Be", "2i", 0.4783, 0.8124, 0.2718], ["Pu", "1g", 0, 0.5, 0.5], ["F", "2i", 0.2044, 0.8685, 0.7082], ["F", "2i", 0.2128, 0.8764, 0.3532], ["F", "2i", 0.3567, 0.67, 0.113], ["F", "2i", 0.4607, 0.4058, 0.6242]], "relaxed_in": "r²SCAN+U (U = 1 eV on Pu)", "starting_structure": "a calculated one from the Alexandria database"}, "ground_state": {"method": "r²SCAN+U", "program": "dft", "energy_above_hull_meV_per_atom": 67, "magnetic_order": "ferromagnetic", "kind_of_order_is_decided_in_this_method": false}, "notes_on_the_results": {"notes": ["In 10²¹ V/m², Vzz comes out as +34.4 (asymmetry 0.41) at Pu. That isn't given as a value, since the f shell may be partly filled, and this calculation can't be relied on for which of its orbitals are filled.", "The remaining notes are on the crystal's structure and ground state.", "The crystal's relaxation began in space group R-3 with 12 atoms in the primitive cell, and didn't keep that symmetry.", "The ground state's moments on plutonium are the spins alone, without the orbital moments that spin–orbit coupling brings. The real moments on plutonium, and their order, may be quite different, or they may vanish.", "The magnetic order is undecided, since the lowest states are too close to rank with confidence.", "The gap depends on the order: in r²SCAN+U and on the same k-points, another state, with opposed spins and no net moment, has a gap that is 0.07 eV wider.", "The electrons with a U may settle in several states, and this is the lowest that a search found in this cell. An order of f orbitals can distort a crystal far more here than it really does."]}, "run_times": {"this_property": ["r²SCAN+U single point with electric field gradients (12 atoms, 224 k-points, spin-polarised): 44 s on 16 vCPUs (Intel Xeon)."]}}